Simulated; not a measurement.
{"material": "amorphous Ca₀.₉Ta₀.₁O₁.₁₅ on GaN", "family": "amorphous insulators on GaN and silicon carbide", "design": {"channel": "GaN", "host": "Ca", "guest": "Ta", "share": 0.1, "nitrogen": 0}, "what": "one periodic stack of amorphous Ca₀.₉Ta₀.₁O₁.₁₅ and GaN(0001), with two interfaces", "formula": "Ca50Ga120Ta6H18N120O74", "method": "Quenched from the melt with the learned potential PET-MAD, and partly relaxed in r²SCAN with the channel's inner planes held. The barriers use this stack's line-up, HSE06 edges for the channel, and dielectric-dependent PBE0 edges for the vibrating glass. The channel is two mirrored halves, whose backs are capped with hydrogen and face each other across a gap.", "check_against_measurements": {"summary": "Barriers for holes were compared with 18 photoemission values from three groups, mostly of simple oxides on GaN. A change of insulator within one group's values was 0.63 eV off, against 1.03 eV for predicting no change, but among the metal oxides alone it was hardly better than predicting no change. Barriers for electrons failed the same check (1.6 eV off, no better than no change), and oxynitrides, the interface's own dipole and the other properties are unchecked.", "properties": {"barrier for holes": {"bar": "missed, with an error in a change of 0.63 eV, where 0.5 was allowed and predicting no change gives 1.03", "least_change_taken_as_resolved": "0.65 eV"}}, "failed": {"barrier for electrons": "an error in a change of 1.63 eV, against a bar of 0.50 and 1.60 for predicting no change"}}, "known_limit": "Against 12 measured cases on GaN and SiC, ten of this method's conduction edges were within about 0.8 eV, as often high as low. MgO's was about 3 eV too low, and that of an oxide of Al and Ti 1.5 eV too high. So a change in the barrier for electrons between insulators was no better than predicting none.", "caveats": ["By our own rule, a cell is partly crystallised if its cations' strongest Bragg peak is over half a perfect crystal's. Glassy ones have 0.15 to 0.4 of it, and some lie between.", "The hybrid's gaps of these glasses can miss those of real films by about 2 eV either way. Silica's is 9.9 eV against a measured 8.9 (Afanas'ev and Stesmans, 2000), and MgO's barriers on GaN are 2.3 eV for holes and 0.1 for electrons, against a measured 1.2 and 2.8 (Supardan and colleagues, 2019)."], "quench_ps": 13.8, "partly_crystallised": false, "strongest_bragg_peak_of_the_cations": 0.296, "barriers_ev": {"electrons": 1.652, "holes": 0.397}, "r2scan_gap_at_one_k_point_ev": 1.798, "largest_force_left_ev_angstrom": 0.097, "structure_from_learned_potential": {"lattice_angstrom": [[9.567, 5.524, 0.0], [-9.567, 5.524, 0.0], [0.0, 0.0, 52.311]], "sites_fractional": [["Ga", 0.9999, 0.4998, 0.5384], ["Ga", 0.1664, 0.835, 0.5283], ["Ga", 0.01, 0.0005, 0.5389], ["Ga", 0.1644, 0.335, 0.5279], ["Ga", 0.3373, 0.6701, 0.5301], ["Ga", 0.3455, 0.173, 0.5385], ["Ga", 0.4933, 0.4938, 0.5378], ["Ga", 0.6706, 0.8265, 0.5394], ["Ga", 0.4958, 0.9993, 0.5385], ["Ga", 0.6757, 0.3373, 0.5396], ["Ga", 0.8302, 0.6641, 0.5362], ["Ga", 0.8353, 0.1597, 0.5382], ["N", 0.1687, 0.6675, 0.5235], ["N", 0.3339, 0.0028, 0.5236], ["N", 0.1743, 0.1712, 0.5248], ["N", 0.3318, 0.5021, 0.5222], ["N", 0.5057, 0.836, 0.525], ["N", 0.5077, 0.3352, 0.5246], ["N", 0.6601, 0.6604, 0.5243], ["N", 0.8387, 0.9938, 0.5254], ["N", 0.6671, 0.1633, 0.5258], ["N", 0.8384, 0.5017, 0.5241], ["N", 0.9994, 0.8332, 0.5231], ["N", 0.996, 0.3321, 0.5237], ["Ga", 0.165, 0.6644, 0.4853], ["Ga", 0.3364, 0.0031, 0.486], ["Ga", 0.1675, 0.164, 0.4865], ["Ga", 0.3358, 0.5007, 0.4847], ["Ga", 0.5041, 0.8367, 0.4868], ["Ga", 0.5024, 0.3341, 0.4876], ["Ga", 0.6655, 0.6662, 0.4874], ["Ga", 0.8339, 0.9989, 0.488], ["Ga", 0.6672, 0.1675, 0.4882], ["Ga", 0.8326, 0.4995, 0.4873], ["Ga", 0.9969, 0.8331, 0.4858], ["Ga", 0.9961, 0.3327, 0.4861], ["N", 0.0, 0.5, 0.4745], ["N", 0.1667, 0.8333, 0.4745], ["N", 0.0, 0.0, 0.4745], ["N", 0.1667, 0.3333, 0.4745], ["N", 0.3333, 0.6667, 0.4745], ["N", 0.3333, 0.1667, 0.4745], ["N", 0.5, 0.5, 0.4745], ["N", 0.6667, 0.8333, 0.4745], ["N", 0.5, 0.0, 0.4745], ["N", 0.6667, 0.3333, 0.4745], ["N", 0.8333, 0.6667, 0.4745], ["N", 0.8333, 0.1667, 0.4745], ["Ga", 0.0, 0.5, 0.4371], ["Ga", 0.1667, 0.8333, 0.4371], ["Ga", 0.0, 0.0, 0.4371], ["Ga", 0.1667, 0.3333, 0.4371], ["Ga", 0.3333, 0.6667, 0.4371], ["Ga", 0.3333, 0.1667, 0.4371], ["Ga", 0.5, 0.5, 0.4371], ["Ga", 0.6667, 0.8333, 0.4371], ["Ga", 0.5, 0.0, 0.4371], ["Ga", 0.6667, 0.3333, 0.4371], ["Ga", 0.8333, 0.6667, 0.4371], ["Ga", 0.8333, 0.1667, 0.4371], ["N", 0.1667, 0.6667, 0.4248], ["N", 0.3333, 1.0, 0.4248], ["N", 0.1667, 0.1667, 0.4248], ["N", 0.3333, 0.5, 0.4248], ["N", 0.5, 0.8333, 0.4248], ["N", 0.5, 0.3333, 0.4248], ["N", 0.6667, 0.6667, 0.4248], ["N", 0.8333, 1.0, 0.4248], ["N", 0.6667, 0.1667, 0.4248], ["N", 0.8333, 0.5, 0.4248], ["N", 0.0, 0.8333, 0.4248], ["N", 1.0, 0.3333, 0.4248], ["Ga", 0.1667, 0.6667, 0.3874], ["Ga", 0.3333, 1.0, 0.3874], ["Ga", 0.1667, 0.1667, 0.3874], ["Ga", 0.3333, 0.5, 0.3874], ["Ga", 0.5, 0.8333, 0.3874], ["Ga", 0.5, 0.3333, 0.3874], ["Ga", 0.6667, 0.6667, 0.3874], ["Ga", 0.8333, 1.0, 0.3874], ["Ga", 0.6667, 0.1667, 0.3874], ["Ga", 0.8333, 0.5, 0.3874], ["Ga", 0.0, 0.8333, 0.3874], ["Ga", 1.0, 0.3333, 0.3874], ["N", 0.0, 0.5, 0.3752], ["N", 0.1667, 0.8333, 0.3752], ["N", 0.0, 0.0, 0.3752], ["N", 0.1667, 0.3333, 0.3752], ["N", 0.3333, 0.6667, 0.3752], ["N", 0.3333, 0.1667, 0.3752], ["N", 0.5, 0.5, 0.3752], ["N", 0.6667, 0.8333, 0.3752], ["N", 0.5, 0.0, 0.3752], ["N", 0.6667, 0.3333, 0.3752], ["N", 0.8333, 0.6667, 0.3752], ["N", 0.8333, 0.1667, 0.3752], ["Ga", 0.0, 0.5, 0.3378], ["Ga", 0.1667, 0.8333, 0.3378], ["Ga", 0.0, 0.0, 0.3378], ["Ga", 0.1667, 0.3333, 0.3378], ["Ga", 0.3333, 0.6667, 0.3378], ["Ga", 0.3333, 0.1667, 0.3378], ["Ga", 0.5, 0.5, 0.3378], ["Ga", 0.6667, 0.8333, 0.3378], ["Ga", 0.5, 0.0, 0.3378], ["Ga", 0.6667, 0.3333, 0.3378], ["Ga", 0.8333, 0.6667, 0.3378], ["Ga", 0.8333, 0.1667, 0.3378], ["N", 0.1667, 0.6667, 0.3255], ["N", 0.3333, 1.0, 0.3255], ["N", 0.1667, 0.1667, 0.3255], ["N", 0.3333, 0.5, 0.3255], ["N", 0.5, 0.8333, 0.3255], ["N", 0.5, 0.3333, 0.3255], ["N", 0.6667, 0.6667, 0.3255], ["N", 0.8333, 1.0, 0.3255], ["N", 0.6667, 0.1667, 0.3255], ["N", 0.8333, 0.5, 0.3255], ["N", 0.0, 0.8333, 0.3255], ["N", 1.0, 0.3333, 0.3255], ["H", 0.3333, 1.0, 0.306], ["H", 0.1667, 0.1667, 0.306], ["H", 0.3333, 0.5, 0.306], ["H", 0.5, 0.8333, 0.306], ["H", 0.6667, 0.6667, 0.306], ["H", 0.6667, 0.1667, 0.306], ["H", 0.8333, 0.5, 0.306], ["H", 0.0, 0.8333, 0.306], ["H", 1.0, 0.3333, 0.306], ["Ga", 0.0029, 0.5035, 0.9986], ["Ga", 0.1725, 0.8295, 0.9996], ["Ga", 0.9984, 0.9925, 0.9992], ["Ga", 0.1679, 0.3415, 0.9967], ["Ga", 0.3459, 0.6711, 0.9973], ["Ga", 0.3287, 0.1687, 0.9972], ["Ga", 0.514, 0.5021, 0.9991], ["Ga", 0.6692, 0.8404, 0.9982], ["Ga", 0.4994, 0.0094, 0.998], ["Ga", 0.6685, 0.3323, 0.0077], ["Ga", 0.8296, 0.6683, 0.0075], ["Ga", 0.8429, 0.1615, 0.9992], ["N", 0.1737, 0.6633, 0.0117], ["N", 0.3314, 0.0042, 0.0116], ["N", 0.1624, 0.1679, 0.0102], ["N", 0.3437, 0.5015, 0.0105], ["N", 0.5047, 0.8435, 0.0112], ["N", 0.4986, 0.3288, 0.0125], ["N", 0.667, 0.6751, 0.0135], ["N", 0.8358, 0.9964, 0.0129], ["N", 0.6749, 0.1673, 0.0117], ["N", 0.8344, 0.502, 0.0134], ["N", 0.0043, 0.8292, 0.013], ["N", 0.9994, 0.3357, 0.0116], ["Ga", 0.1685, 0.6663, 0.0489], ["Ga", 0.3334, 0.0012, 0.0489], ["Ga", 0.1661, 0.1676, 0.0483], ["Ga", 0.3338, 0.5003, 0.0483], ["Ga", 0.5002, 0.8343, 0.0486], ["Ga", 0.4968, 0.3323, 0.0502], ["Ga", 0.6642, 0.6681, 0.0507], ["Ga", 0.8334, 0.9989, 0.0496], ["Ga", 0.6676, 0.1633, 0.05], ["Ga", 0.8358, 0.5005, 0.0514], ["Ga", 0.0033, 0.8356, 0.0504], ["Ga", 0.0004, 0.3333, 0.0488], ["N", 0.0, 0.5, 0.0619], ["N", 0.1667, 0.8333, 0.0619], ["N", 0.0, 0.0, 0.0619], ["N", 0.1667, 0.3333, 0.0619], ["N", 0.3333, 0.6667, 0.0619], ["N", 0.3333, 0.1667, 0.0619], ["N", 0.5, 0.5, 0.0619], ["N", 0.6667, 0.8333, 0.0619], ["N", 0.5, 0.0, 0.0619], ["N", 0.6667, 0.3333, 0.0619], ["N", 0.8333, 0.6667, 0.0619], ["N", 0.8333, 0.1667, 0.0619], ["Ga", 0.0, 0.5, 0.0993], ["Ga", 0.1667, 0.8333, 0.0993], ["Ga", 0.0, 0.0, 0.0993], ["Ga", 0.1667, 0.3333, 0.0993], ["Ga", 0.3333, 0.6667, 0.0993], ["Ga", 0.3333, 0.1667, 0.0993], ["Ga", 0.5, 0.5, 0.0993], ["Ga", 0.6667, 0.8333, 0.0993], ["Ga", 0.5, 0.0, 0.0993], ["Ga", 0.6667, 0.3333, 0.0993], ["Ga", 0.8333, 0.6667, 0.0993], ["Ga", 0.8333, 0.1667, 0.0993], ["N", 0.1667, 0.6667, 0.1115], ["N", 0.3333, 1.0, 0.1115], ["N", 0.1667, 0.1667, 0.1115], ["N", 0.3333, 0.5, 0.1115], ["N", 0.5, 0.8333, 0.1115], ["N", 0.5, 0.3333, 0.1115], ["N", 0.6667, 0.6667, 0.1115], ["N", 0.8333, 1.0, 0.1115], ["N", 0.6667, 0.1667, 0.1115], ["N", 0.8333, 0.5, 0.1115], ["N", 0.0, 0.8333, 0.1115], ["N", 1.0, 0.3333, 0.1115], ["Ga", 0.1667, 0.6667, 0.1489], ["Ga", 0.3333, 1.0, 0.1489], ["Ga", 0.1667, 0.1667, 0.1489], ["Ga", 0.3333, 0.5, 0.1489], ["Ga", 0.5, 0.8333, 0.1489], ["Ga", 0.5, 0.3333, 0.1489], ["Ga", 0.6667, 0.6667, 0.1489], ["Ga", 0.8333, 1.0, 0.1489], ["Ga", 0.6667, 0.1667, 0.1489], ["Ga", 0.8333, 0.5, 0.1489], ["Ga", 0.0, 0.8333, 0.1489], ["Ga", 1.0, 0.3333, 0.1489], ["N", 0.0, 0.5, 0.1612], ["N", 0.1667, 0.8333, 0.1612], ["N", 0.0, 0.0, 0.1612], ["N", 0.1667, 0.3333, 0.1612], ["N", 0.3333, 0.6667, 0.1612], ["N", 0.3333, 0.1667, 0.1612], ["N", 0.5, 0.5, 0.1612], ["N", 0.6667, 0.8333, 0.1612], ["N", 0.5, 0.0, 0.1612], ["N", 0.6667, 0.3333, 0.1612], ["N", 0.8333, 0.6667, 0.1612], ["N", 0.8333, 0.1667, 0.1612], ["Ga", 0.0, 0.5, 0.1986], ["Ga", 0.1667, 0.8333, 0.1986], ["Ga", 0.0, 0.0, 0.1986], ["Ga", 0.1667, 0.3333, 0.1986], ["Ga", 0.3333, 0.6667, 0.1986], ["Ga", 0.3333, 0.1667, 0.1986], ["Ga", 0.5, 0.5, 0.1986], ["Ga", 0.6667, 0.8333, 0.1986], ["Ga", 0.5, 0.0, 0.1986], ["Ga", 0.6667, 0.3333, 0.1986], ["Ga", 0.8333, 0.6667, 0.1986], ["Ga", 0.8333, 0.1667, 0.1986], ["N", 0.1667, 0.6667, 0.2108], ["N", 0.3333, 1.0, 0.2108], ["N", 0.1667, 0.1667, 0.2108], ["N", 0.3333, 0.5, 0.2108], ["N", 0.5, 0.8333, 0.2108], ["N", 0.5, 0.3333, 0.2108], ["N", 0.6667, 0.6667, 0.2108], ["N", 0.8333, 1.0, 0.2108], ["N", 0.6667, 0.1667, 0.2108], ["N", 0.8333, 0.5, 0.2108], ["N", 0.0, 0.8333, 0.2108], ["N", 1.0, 0.3333, 0.2108], ["H", 0.3333, 1.0, 0.2303], ["H", 0.1667, 0.1667, 0.2303], ["H", 0.3333, 0.5, 0.2303], ["H", 0.5, 0.8333, 0.2303], ["H", 0.6667, 0.6667, 0.2303], ["H", 0.6667, 0.1667, 0.2303], ["H", 0.8333, 0.5, 0.2303], ["H", 0.0, 0.8333, 0.2303], ["H", 1.0, 0.3333, 0.2303], ["O", 0.3967, 0.6067, 0.7752], ["Ca", 0.6258, 0.5731, 0.5951], ["Ca", 0.6451, 0.9953, 0.5899], ["O", 0.8226, 0.7143, 0.6222], ["Ca", 0.9623, 0.6429, 0.5957], ["Ca", 0.9327, 0.327, 0.9429], ["O", 0.3567, 0.0782, 0.6273], ["O", 0.9418, 0.5942, 0.6789], ["O", 0.1057, 0.1371, 0.8096], ["Ca", 0.5342, 0.6337, 0.9413], ["Ca", 0.3689, 0.8839, 0.8792], ["O", 0.6894, 0.9212, 0.7338], ["O", 0.6038, 0.5176, 0.9685], ["O", 0.0329, 0.5157, 0.5718], ["O", 0.542, 0.0509, 0.6793], ["O", 0.9588, 0.9225, 0.9661], ["O", 0.6775, 0.2092, 0.7597], ["Ca", 0.1098, 0.3173, 0.6599], ["O", 0.6634, 0.6956, 0.8219], ["Ca", 0.5606, 0.3243, 0.9461], ["Ca", 0.2357, 0.2996, 0.9336], ["O", 0.1043, 0.4471, 0.9124], ["Ca", 0.5996, 0.0681, 0.7222], ["Ca", 0.3555, 0.2619, 0.6431], ["O", 0.3853, 0.6963, 0.9629], ["O", 0.9291, 0.5099, 0.6289], ["O", 0.6948, 0.1497, 0.6198], ["Ca", 0.9505, 0.7098, 0.9483], ["Ca", 0.9623, 0.5077, 0.8916], ["O", 0.7638, 0.3976, 0.9184], ["Ca", 0.1944, 0.0756, 0.7285], ["O", 0.3719, 0.7384, 0.7304], ["O", 0.9378, 0.3597, 0.6692], ["O", 0.776, 0.0084, 0.8085], ["Ca", 0.3738, 0.9248, 0.6512], ["O", 0.1616, 0.7655, 0.6206], ["Ca", 0.7534, 0.1394, 0.6598], ["O", 0.8643, 0.1273, 0.9649], ["O", 0.678, 0.848, 0.9625], ["Ta", 0.8726, 0.4017, 0.6988], ["Ca", 0.2294, 0.2649, 0.5854], ["O", 0.0466, 0.8464, 0.8111], ["Ca", 0.8558, 0.8194, 0.7441], ["Ca", 0.7141, 0.5078, 0.8355], ["Ca", 0.6757, 0.872, 0.8859], ["O", 0.9692, 0.5663, 0.8082], ["O", 0.6928, 0.3733, 0.6924], ["Ca", 0.0054, 0.1999, 0.8875], ["O", 0.0768, 0.7366, 0.9138], ["O", 0.8343, 0.691, 0.5699], ["O", 0.9882, 0.9075, 0.7082], ["O", 0.0321, 0.0855, 0.9228], ["O", 0.4778, 0.4249, 0.9181], ["O", 0.1018, 0.8553, 0.7537], ["O", 0.331, 0.1985, 0.9622], ["Ca", 0.0654, 0.9806, 0.6675], ["Ca", 0.8709, 0.8821, 0.5941], ["O", 0.7542, 0.0358, 0.9179], ["Ca", 0.7585, 0.0706, 0.7702], ["O", 0.0822, 0.3601, 0.779], ["O", 0.5354, 0.888, 0.7756], ["O", 0.2037, 0.9383, 0.862], ["O", 0.2595, 0.1791, 0.6837], ["Ca", 0.2946, 0.0019, 0.9424], ["Ca", 0.0725, 0.7476, 0.7095], ["O", 0.7107, 0.3575, 0.5736], ["O", 0.7984, 0.8005, 0.9198], ["O", 0.9972, 0.5186, 0.7258], ["Ca", 0.004, 0.8675, 0.8891], ["Ca", 0.3873, 0.2394, 0.8857], ["O", 0.6235, 0.3975, 0.7971], ["Ca", 0.1866, 0.63, 0.9422], ["O", 0.4546, 0.9732, 0.5724], ["Ca", 0.6642, 0.2117, 0.8904], ["O", 0.979, 0.075, 0.7546], ["Ca", 0.2583, 0.9634, 0.5922], ["O", 0.5797, 0.9607, 0.8576], ["Ca", 0.4813, 0.2151, 0.7715], ["Ca", 0.8063, 0.417, 0.7761], ["O", 0.1832, 0.2681, 0.6249], ["Ca", 0.2448, 0.0534, 0.8249], ["Ca", 0.7544, 0.5329, 0.6502], ["O", 0.2332, 0.3073, 0.8827], ["Ta", 0.0322, 0.732, 0.7836], ["Ca", 0.468, 0.1943, 0.6932], ["O", 0.502, 0.0583, 0.9644], ["O", 0.1555, 0.3803, 0.9634], ["Ta", 0.859, 0.9754, 0.9408], ["O", 0.5634, 0.4087, 0.6265], ["O", 0.8528, 0.6458, 0.7695], ["O", 0.4293, 0.4682, 0.5702], ["O", 0.4396, 0.0749, 0.9074], ["Ca", 0.1894, 0.5405, 0.7481], ["O", 0.2768, 0.2512, 0.7613], ["O", 0.1772, 0.6854, 0.777], ["Ca", 0.5587, 0.836, 0.8183], ["O", 0.2061, 0.5814, 0.6562], ["Ta", 0.1116, 0.2061, 0.7776], ["O", 0.8794, 0.6487, 0.8674], ["O", 0.9704, 0.517, 0.9648], ["O", 0.168, 0.8138, 0.9651], ["O", 0.3987, 0.0821, 0.7309], ["Ca", 0.1696, 0.5432, 0.8098], ["Ca", 0.0767, 0.721, 0.8447], ["O", 0.0679, 0.0064, 0.5721], ["O", 0.6648, 0.8173, 0.5744], ["Ca", 0.6911, 0.5276, 0.8967], ["Ta", 0.0843, 0.6427, 0.6502], ["O", 0.5955, 0.3571, 0.8678], ["O", 0.453, 0.7438, 0.9059], ["O", 0.8758, 0.294, 0.8714], ["O", 0.1674, 0.8253, 0.6706], ["O", 0.6267, 0.6652, 0.7475], ["O", 0.3614, 0.1747, 0.5728], ["Ca", 0.585, 0.5659, 0.7862], ["Ca", 0.8796, 0.3297, 0.5973], ["Ta", 0.5183, 0.7547, 0.7509], ["Ca", 0.8885, 0.0545, 0.7089], ["Ca", 0.7907, 0.122, 0.8435], ["Ca", 0.8786, 0.8989, 0.8259], ["O", 0.8541, 0.15, 0.5723], ["O", 0.8252, 0.2201, 0.7113], ["Ca", 0.5384, 0.9167, 0.9401], ["Ca", 0.5481, 0.2273, 0.6028], ["Ca", 0.339, 0.9038, 0.7621], ["O", 0.8852, 0.9911, 0.8645], ["Ca", 0.2864, 0.5316, 0.8839], ["O", 0.356, 0.031, 0.7943], ["O", 0.2293, 0.6395, 0.8497], ["O", 0.9322, 0.089, 0.6679]]}, "structure_after_r2scan": {"lattice_angstrom": [[9.567, 5.524, 0.0], [-9.567, 5.524, 0.0], [0.0, 0.0, 52.311]], "sites_fractional": [["Ga", 0.9968, 0.4994, 0.539], ["Ga", 0.1658, 0.8345, 0.5288], ["Ga", 0.0086, 0.0003, 0.5388], ["Ga", 0.1635, 0.3351, 0.5284], ["Ga", 0.3362, 0.6697, 0.5311], ["Ga", 0.3432, 0.173, 0.5382], ["Ga", 0.4913, 0.4934, 0.538], ["Ga", 0.6676, 0.8269, 0.5398], ["Ga", 0.4918, 0.9978, 0.5383], ["Ga", 0.6725, 0.3363, 0.5398], ["Ga", 0.8277, 0.6641, 0.5368], ["Ga", 0.8315, 0.1587, 0.539], ["N", 0.167, 0.6661, 0.5239], ["N", 0.3319, 0.0029, 0.5233], ["N", 0.172, 0.1706, 0.5246], ["N", 0.3306, 0.5021, 0.5223], ["N", 0.5038, 0.8356, 0.5249], ["N", 0.5059, 0.3358, 0.5246], ["N", 0.6582, 0.661, 0.5245], ["N", 0.837, 0.9943, 0.5257], ["N", 0.6645, 0.1628, 0.5259], ["N", 0.8358, 0.5017, 0.5243], ["N", 0.9983, 0.8325, 0.5234], ["N", 0.9941, 0.3314, 0.5244], ["Ga", 0.1651, 0.6644, 0.4857], ["Ga", 0.336, 0.003, 0.4861], ["Ga", 0.1674, 0.1643, 0.4866], ["Ga", 0.3357, 0.5009, 0.4851], ["Ga", 0.5037, 0.8363, 0.487], ["Ga", 0.5024, 0.3344, 0.4877], ["Ga", 0.6652, 0.6663, 0.4876], ["Ga", 0.8335, 0.999, 0.4883], ["Ga", 0.6667, 0.1673, 0.4884], ["Ga", 0.8323, 0.4997, 0.4876], ["Ga", 0.9967, 0.8329, 0.4862], ["Ga", 0.9957, 0.3325, 0.4866], ["N", 0.0, 0.5, 0.4745], ["N", 0.1667, 0.8333, 0.4745], ["N", 0.0, 0.0, 0.4745], ["N", 0.1667, 0.3333, 0.4745], ["N", 0.3333, 0.6667, 0.4745], ["N", 0.3333, 0.1667, 0.4745], ["N", 0.5, 0.5, 0.4745], ["N", 0.6667, 0.8333, 0.4745], ["N", 0.5, 0.0, 0.4745], ["N", 0.6667, 0.3333, 0.4745], ["N", 0.8333, 0.6667, 0.4745], ["N", 0.8333, 0.1667, 0.4745], ["Ga", 0.0, 0.5, 0.4371], ["Ga", 0.1667, 0.8333, 0.4371], ["Ga", 0.0, 0.0, 0.4371], ["Ga", 0.1667, 0.3333, 0.4371], ["Ga", 0.3333, 0.6667, 0.4371], ["Ga", 0.3333, 0.1667, 0.4371], ["Ga", 0.5, 0.5, 0.4371], ["Ga", 0.6667, 0.8333, 0.4371], ["Ga", 0.5, 0.0, 0.4371], ["Ga", 0.6667, 0.3333, 0.4371], ["Ga", 0.8333, 0.6667, 0.4371], ["Ga", 0.8333, 0.1667, 0.4371], ["N", 0.1667, 0.6667, 0.4248], ["N", 0.3333, 1.0, 0.4248], ["N", 0.1667, 0.1667, 0.4248], ["N", 0.3333, 0.5, 0.4248], ["N", 0.5, 0.8333, 0.4248], ["N", 0.5, 0.3333, 0.4248], ["N", 0.6667, 0.6667, 0.4248], ["N", 0.8333, 1.0, 0.4248], ["N", 0.6667, 0.1667, 0.4248], ["N", 0.8333, 0.5, 0.4248], ["N", 0.0, 0.8333, 0.4248], ["N", 1.0, 0.3333, 0.4248], ["Ga", 0.1667, 0.6667, 0.3874], ["Ga", 0.3333, 1.0, 0.3874], ["Ga", 0.1667, 0.1667, 0.3874], ["Ga", 0.3333, 0.5, 0.3874], ["Ga", 0.5, 0.8333, 0.3874], ["Ga", 0.5, 0.3333, 0.3874], ["Ga", 0.6667, 0.6667, 0.3874], ["Ga", 0.8333, 1.0, 0.3874], ["Ga", 0.6667, 0.1667, 0.3874], ["Ga", 0.8333, 0.5, 0.3874], ["Ga", 0.0, 0.8333, 0.3874], ["Ga", 1.0, 0.3333, 0.3874], ["N", 0.0, 0.5, 0.3752], ["N", 0.1667, 0.8333, 0.3752], ["N", 0.0, 0.0, 0.3752], ["N", 0.1667, 0.3333, 0.3752], ["N", 0.3333, 0.6667, 0.3752], ["N", 0.3333, 0.1667, 0.3752], ["N", 0.5, 0.5, 0.3752], ["N", 0.6667, 0.8333, 0.3752], ["N", 0.5, 0.0, 0.3752], ["N", 0.6667, 0.3333, 0.3752], ["N", 0.8333, 0.6667, 0.3752], ["N", 0.8333, 0.1667, 0.3752], ["Ga", 0.0, 0.5, 0.3378], ["Ga", 0.1667, 0.8333, 0.3378], ["Ga", 0.0, 0.0, 0.3378], ["Ga", 0.1667, 0.3333, 0.3378], ["Ga", 0.3333, 0.6667, 0.3378], ["Ga", 0.3333, 0.1667, 0.3378], ["Ga", 0.5, 0.5, 0.3378], ["Ga", 0.6667, 0.8333, 0.3378], ["Ga", 0.5, 0.0, 0.3378], ["Ga", 0.6667, 0.3333, 0.3378], ["Ga", 0.8333, 0.6667, 0.3378], ["Ga", 0.8333, 0.1667, 0.3378], ["N", 0.1667, 0.6667, 0.3255], ["N", 0.3333, 1.0, 0.3255], ["N", 0.1667, 0.1667, 0.3255], ["N", 0.3333, 0.5, 0.3255], ["N", 0.5, 0.8333, 0.3255], ["N", 0.5, 0.3333, 0.3255], ["N", 0.6667, 0.6667, 0.3255], ["N", 0.8333, 1.0, 0.3255], ["N", 0.6667, 0.1667, 0.3255], ["N", 0.8333, 0.5, 0.3255], ["N", 0.0, 0.8333, 0.3255], ["N", 1.0, 0.3333, 0.3255], ["H", 0.3333, 1.0, 0.306], ["H", 0.1667, 0.1667, 0.306], ["H", 0.3333, 0.5, 0.306], ["H", 0.5, 0.8333, 0.306], ["H", 0.6667, 0.6667, 0.306], ["H", 0.6667, 0.1667, 0.306], ["H", 0.8333, 0.5, 0.306], ["H", 0.0, 0.8333, 0.306], ["H", 1.0, 0.3333, 0.306], ["Ga", 0.9998, 0.5007, 0.9985], ["Ga", 0.1695, 0.8271, 0.9998], ["Ga", 0.996, 0.9918, 0.9989], ["Ga", 0.1679, 0.3429, 0.997], ["Ga", 0.3434, 0.6701, 0.9983], ["Ga", 0.3246, 0.1664, 0.9973], ["Ga", 0.5108, 0.4995, 0.9992], ["Ga", 0.6664, 0.8396, 0.9988], ["Ga", 0.497, 0.0099, 0.9982], ["Ga", 0.6667, 0.3328, 0.0066], ["Ga", 0.8287, 0.6685, 0.007], ["Ga", 0.8428, 0.1615, 0.9988], ["N", 0.1706, 0.661, 0.012], ["N", 0.3286, 0.0027, 0.0118], ["N", 0.1596, 0.1674, 0.0104], ["N", 0.343, 0.5016, 0.0112], ["N", 0.5028, 0.844, 0.0116], ["N", 0.496, 0.3266, 0.0126], ["N", 0.6651, 0.6733, 0.0133], ["N", 0.8343, 0.9961, 0.0128], ["N", 0.6742, 0.1681, 0.0114], ["N", 0.8326, 0.502, 0.0133], ["N", 0.0028, 0.8298, 0.0131], ["N", 0.9983, 0.3347, 0.0117], ["Ga", 0.1679, 0.6657, 0.049], ["Ga", 0.3329, 0.0009, 0.0489], ["Ga", 0.1654, 0.1675, 0.0482], ["Ga", 0.3338, 0.5002, 0.0485], ["Ga", 0.4999, 0.8346, 0.0487], ["Ga", 0.4966, 0.3319, 0.05], ["Ga", 0.6641, 0.668, 0.0504], ["Ga", 0.8334, 0.9991, 0.0495], ["Ga", 0.6677, 0.1638, 0.0496], ["Ga", 0.8354, 0.5004, 0.0511], ["Ga", 0.0029, 0.8355, 0.0503], ["Ga", 0.0002, 0.3333, 0.0488], ["N", 0.0, 0.5, 0.0619], ["N", 0.1667, 0.8333, 0.0619], ["N", 0.0, 0.0, 0.0619], ["N", 0.1667, 0.3333, 0.0619], ["N", 0.3333, 0.6667, 0.0619], ["N", 0.3333, 0.1667, 0.0619], ["N", 0.5, 0.5, 0.0619], ["N", 0.6667, 0.8333, 0.0619], ["N", 0.5, 0.0, 0.0619], ["N", 0.6667, 0.3333, 0.0619], ["N", 0.8333, 0.6667, 0.0619], ["N", 0.8333, 0.1667, 0.0619], ["Ga", 0.0, 0.5, 0.0993], ["Ga", 0.1667, 0.8333, 0.0993], ["Ga", 0.0, 0.0, 0.0993], ["Ga", 0.1667, 0.3333, 0.0993], ["Ga", 0.3333, 0.6667, 0.0993], ["Ga", 0.3333, 0.1667, 0.0993], ["Ga", 0.5, 0.5, 0.0993], ["Ga", 0.6667, 0.8333, 0.0993], ["Ga", 0.5, 0.0, 0.0993], ["Ga", 0.6667, 0.3333, 0.0993], ["Ga", 0.8333, 0.6667, 0.0993], ["Ga", 0.8333, 0.1667, 0.0993], ["N", 0.1667, 0.6667, 0.1115], ["N", 0.3333, 1.0, 0.1115], ["N", 0.1667, 0.1667, 0.1115], ["N", 0.3333, 0.5, 0.1115], ["N", 0.5, 0.8333, 0.1115], ["N", 0.5, 0.3333, 0.1115], ["N", 0.6667, 0.6667, 0.1115], ["N", 0.8333, 1.0, 0.1115], ["N", 0.6667, 0.1667, 0.1115], ["N", 0.8333, 0.5, 0.1115], ["N", 0.0, 0.8333, 0.1115], ["N", 1.0, 0.3333, 0.1115], ["Ga", 0.1667, 0.6667, 0.1489], ["Ga", 0.3333, 1.0, 0.1489], ["Ga", 0.1667, 0.1667, 0.1489], ["Ga", 0.3333, 0.5, 0.1489], ["Ga", 0.5, 0.8333, 0.1489], ["Ga", 0.5, 0.3333, 0.1489], ["Ga", 0.6667, 0.6667, 0.1489], ["Ga", 0.8333, 1.0, 0.1489], ["Ga", 0.6667, 0.1667, 0.1489], ["Ga", 0.8333, 0.5, 0.1489], ["Ga", 0.0, 0.8333, 0.1489], ["Ga", 1.0, 0.3333, 0.1489], ["N", 0.0, 0.5, 0.1612], ["N", 0.1667, 0.8333, 0.1612], ["N", 0.0, 0.0, 0.1612], ["N", 0.1667, 0.3333, 0.1612], ["N", 0.3333, 0.6667, 0.1612], ["N", 0.3333, 0.1667, 0.1612], ["N", 0.5, 0.5, 0.1612], ["N", 0.6667, 0.8333, 0.1612], ["N", 0.5, 0.0, 0.1612], ["N", 0.6667, 0.3333, 0.1612], ["N", 0.8333, 0.6667, 0.1612], ["N", 0.8333, 0.1667, 0.1612], ["Ga", 0.0, 0.5, 0.1986], ["Ga", 0.1667, 0.8333, 0.1986], ["Ga", 0.0, 0.0, 0.1986], ["Ga", 0.1667, 0.3333, 0.1986], ["Ga", 0.3333, 0.6667, 0.1986], ["Ga", 0.3333, 0.1667, 0.1986], ["Ga", 0.5, 0.5, 0.1986], ["Ga", 0.6667, 0.8333, 0.1986], ["Ga", 0.5, 0.0, 0.1986], ["Ga", 0.6667, 0.3333, 0.1986], ["Ga", 0.8333, 0.6667, 0.1986], ["Ga", 0.8333, 0.1667, 0.1986], ["N", 0.1667, 0.6667, 0.2108], ["N", 0.3333, 1.0, 0.2108], ["N", 0.1667, 0.1667, 0.2108], ["N", 0.3333, 0.5, 0.2108], ["N", 0.5, 0.8333, 0.2108], ["N", 0.5, 0.3333, 0.2108], ["N", 0.6667, 0.6667, 0.2108], ["N", 0.8333, 1.0, 0.2108], ["N", 0.6667, 0.1667, 0.2108], ["N", 0.8333, 0.5, 0.2108], ["N", 0.0, 0.8333, 0.2108], ["N", 1.0, 0.3333, 0.2108], ["H", 0.3333, 1.0, 0.2303], ["H", 0.1667, 0.1667, 0.2303], ["H", 0.3333, 0.5, 0.2303], ["H", 0.5, 0.8333, 0.2303], ["H", 0.6667, 0.6667, 0.2303], ["H", 0.6667, 0.1667, 0.2303], ["H", 0.8333, 0.5, 0.2303], ["H", 0.0, 0.8333, 0.2303], ["H", 1.0, 0.3333, 0.2303], ["O", 0.3581, 0.5801, 0.7707], ["Ca", 0.617, 0.587, 0.5956], ["Ca", 0.6289, 0.9926, 0.5909], ["O", 0.8149, 0.7244, 0.6231], ["Ca", 0.9564, 0.6474, 0.5963], ["Ca", 0.8947, 0.3175, 0.9405], ["O", 0.3362, 0.0922, 0.6261], ["O", 0.9243, 0.5911, 0.6798], ["O", 0.0571, 0.1203, 0.8126], ["Ca", 0.523, 0.6266, 0.9418], ["Ca", 0.3316, 0.8817, 0.8825], ["O", 0.644, 0.9118, 0.7325], ["O", 0.5941, 0.5077, 0.9683], ["O", 0.0221, 0.5156, 0.5726], ["O", 0.5107, 0.0651, 0.6804], ["O", 0.9532, 0.9203, 0.966], ["O", 0.6353, 0.1918, 0.7618], ["Ca", 0.0768, 0.3111, 0.6601], ["O", 0.6227, 0.6843, 0.8224], ["Ca", 0.5375, 0.309, 0.9446], ["Ca", 0.2146, 0.2896, 0.9341], ["O", 0.081, 0.4306, 0.913], ["Ca", 0.563, 0.0649, 0.7228], ["Ca", 0.3385, 0.2737, 0.6442], ["O", 0.3818, 0.6956, 0.9642], ["O", 0.9142, 0.5147, 0.6295], ["O", 0.6738, 0.149, 0.6203], ["Ca", 0.947, 0.7019, 0.9473], ["Ca", 0.9598, 0.5055, 0.8882], ["O", 0.75, 0.3923, 0.9185], ["Ca", 0.1547, 0.0585, 0.7328], ["O", 0.3216, 0.729, 0.7316], ["O", 0.8994, 0.3485, 0.6698], ["O", 0.7385, 0.9966, 0.8093], ["Ca", 0.3496, 0.9426, 0.6516], ["O", 0.1546, 0.7689, 0.6217], ["Ca", 0.7214, 0.1334, 0.661], ["O", 0.8668, 0.1307, 0.9645], ["O", 0.6715, 0.8473, 0.9634], ["Ta", 0.8427, 0.3974, 0.6999], ["Ca", 0.2262, 0.2651, 0.5866], ["O", 0.0105, 0.8387, 0.8119], ["Ca", 0.8214, 0.8, 0.7437], ["Ca", 0.6871, 0.5033, 0.8351], ["Ca", 0.6471, 0.8646, 0.887], ["O", 0.9133, 0.5517, 0.8112], ["O", 0.6669, 0.3802, 0.6958], ["Ca", 0.9864, 0.1949, 0.8868], ["O", 0.0833, 0.754, 0.9134], ["O", 0.8275, 0.6938, 0.5703], ["O", 0.963, 0.9024, 0.7094], ["O", 0.0171, 0.0714, 0.9212], ["O", 0.4552, 0.4182, 0.9181], ["O", 0.0678, 0.8364, 0.7554], ["O", 0.3139, 0.1891, 0.9624], ["Ca", 0.0396, 0.9807, 0.6692], ["Ca", 0.8665, 0.8902, 0.5943], ["O", 0.738, 0.0286, 0.9194], ["Ca", 0.7148, 0.0507, 0.7705], ["O", 0.0329, 0.3413, 0.7823], ["O", 0.4977, 0.8599, 0.7762], ["O", 0.1787, 0.9413, 0.8631], ["O", 0.2345, 0.1816, 0.6834], ["Ca", 0.2688, 0.9907, 0.9417], ["Ca", 0.0585, 0.7431, 0.7106], ["O", 0.7023, 0.3533, 0.5739], ["O", 0.7804, 0.7923, 0.9207], ["O", 0.9647, 0.5107, 0.7275], ["Ca", 0.9831, 0.8725, 0.8902], ["Ca", 0.3668, 0.2395, 0.8849], ["O", 0.5824, 0.3872, 0.7976], ["Ca", 0.1803, 0.6103, 0.9436], ["O", 0.4393, 0.9616, 0.5717], ["Ca", 0.6422, 0.2118, 0.8892], ["O", 0.9351, 0.0541, 0.7568], ["Ca", 0.2502, 0.9657, 0.5919], ["O", 0.5463, 0.9501, 0.8598], ["Ca", 0.4408, 0.1985, 0.774], ["Ca", 0.7624, 0.4024, 0.7768], ["O", 0.1632, 0.2717, 0.6252], ["Ca", 0.2095, 0.0484, 0.8256], ["Ca", 0.7412, 0.5407, 0.6504], ["O", 0.2123, 0.3042, 0.8804], ["Ta", 0.991, 0.7165, 0.7856], ["Ca", 0.4379, 0.206, 0.6973], ["O", 0.4948, 0.0593, 0.9647], ["O", 0.1653, 0.3925, 0.9642], ["Ta", 0.8462, 0.9684, 0.9408], ["O", 0.5497, 0.4198, 0.6268], ["O", 0.8116, 0.6337, 0.7712], ["O", 0.4249, 0.4701, 0.5703], ["O", 0.4204, 0.0825, 0.9082], ["Ca", 0.1492, 0.5273, 0.7522], ["O", 0.2292, 0.2281, 0.7656], ["O", 0.1359, 0.6662, 0.7828], ["Ca", 0.5234, 0.8261, 0.8192], ["O", 0.1781, 0.5701, 0.6585], ["Ta", 0.0619, 0.1869, 0.7805], ["O", 0.8551, 0.6501, 0.8686], ["O", 0.9607, 0.5083, 0.9648], ["O", 0.1605, 0.8039, 0.9656], ["O", 0.3612, 0.0731, 0.7336], ["Ca", 0.0889, 0.5036, 0.8162], ["Ca", 0.0474, 0.7267, 0.8458], ["O", 0.0639, 0.0072, 0.5722], ["O", 0.6568, 0.8186, 0.5748], ["Ca", 0.6765, 0.5249, 0.8972], ["Ta", 0.069, 0.6443, 0.6512], ["O", 0.5791, 0.3557, 0.8682], ["O", 0.4298, 0.7336, 0.9083], ["O", 0.8545, 0.2871, 0.8706], ["O", 0.1457, 0.8243, 0.6713], ["O", 0.5936, 0.6573, 0.7458], ["O", 0.3579, 0.1761, 0.5724], ["Ca", 0.5486, 0.5574, 0.7855], ["Ca", 0.8663, 0.3282, 0.5981], ["Ta", 0.4773, 0.7388, 0.7488], ["Ca", 0.8523, 0.0451, 0.7101], ["Ca", 0.7576, 0.1089, 0.8442], ["Ca", 0.84, 0.8862, 0.8267], ["O", 0.8407, 0.1466, 0.5733], ["O", 0.7923, 0.2149, 0.7127], ["Ca", 0.5228, 0.908, 0.9417], ["Ca", 0.5373, 0.239, 0.6037], ["Ca", 0.3022, 0.8848, 0.765], ["O", 0.8526, 0.982, 0.8652], ["Ca", 0.2672, 0.5247, 0.885], ["O", 0.3252, 0.0139, 0.7973], ["O", 0.1583, 0.6063, 0.8557], ["O", 0.9021, 0.0832, 0.6694]]}, "definitions": "The barrier for holes is the channel's valence edge less the insulator's, and that for electrons is the insulator's conduction edge less the channel's. By our own rule, the glass's valence edge passes over one filled level for every 20 anions, which in oxides usually puts it 0.2 to 0.7 eV under the highest, and with nitrogen can put it further. Its conduction edge passes over up to as many empty levels that are spread over fewer than ten atoms.", "run_times": ["r²SCAN and HSE06 on the channel's crystal (4 atoms): 11 s on 16 vCPUs (Intel Xeon).", "melt, quench and vibrations of the glass with PET-MAD, 6 runs (121 atoms): 1,080 to 2,805 s each on 4 vCPUs (AMD EPYC, Intel Xeon).", "r²SCAN relaxation of the glass in the DFT code, 6 runs (121 atoms): 363 to 1,570 s each on 16 vCPUs (Intel Xeon).", "levels of the glass in the DFT code, once with HSE06 and twice with dielectric-dependent PBE0, 6 runs (121 atoms): 495 to 1,186 s each on 16 vCPUs (Intel Xeon).", "melt and quench of the insulator on the channel with PET-MAD, 10 runs (298 atoms): 1,281 to 9,546 s each on 16 vCPUs (AMD EPYC).", "r²SCAN relaxation of the stack in the DFT code, 10 runs (388 atoms): 786 to 1,795 s each on 16 vCPUs (Intel Xeon)."]}